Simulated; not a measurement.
{"guest": "Si", "face": "θ-CuAl₂(001)", "about": "Si on the face and between the atoms under it. That bears on whether it gathers at the face of a growing film of CuAl2, or is buried in it. The face was cut from the crystal with a = 6.04, c = 4.87 Å, with Al outermost.", "coverage": "1 Si atom in the cell, or 1.4 on each nm²", "method": "Plane-wave PAW DFT in VASP 6.6.1, with its usual datasets at 450 eV. rev-vdW-DF2 made the structures, from the proposals of the learned potential PET-MAD. RPBE, BEEF-vdW and r²SCAN+rVV10 are single points on those, with all lengths scaled to each one's own lattice. The face is an ideal one, in a small cell with no other defect, and energies are electronic unless they say otherwise. The slab is Al48Cu20, 11.9 Å thick with its lowest 24 atoms held, in a cell of 0.73 nm² by 25.7 Å. Its k-mesh is 3×3 for structures and 4×4 shifted for energies, which are extrapolated from a Gaussian smearing of 0.2 eV, and have a dipole correction. The slab's runs have no spin, and each state was tested for a magnet from one start in rev-vdW-DF2. Against rev-vdW-DF2's, lengths are +1.1% in RPBE, +0.4% in BEEF-vdW, -1.1% in r²SCAN+rVV10. A depth is measured from the surface that a ball of radius 4 Å traces as it rolls over the film's nuclei. An atom is on the face where that is negative, shallow down to 2.15 Å, and deep from there to 5 Å.", "search": "PET-MAD relaxed 98 starts of the atom, on the face and under it, and found 7 minima that leave the other atoms on their sites. DFT relaxed the lowest few of each zone, and also started in up to three shallow holes where PET-MAD has no minimum. A zone's state is the lowest that ended there. Any structure in which whole planes of the film had slid was set aside, even if lower, since these values are for the unfaulted film. PET-MAD then tried 96 bands between near minima, and 48 pushes of the atom. A top is the highest saddle that DFT converged on the lowest route that was found between two states, and was followed down on both sides. A route may begin at any site on the face whose depth is less than −0.8 Å, since moves along the face are taken to be easier. A lower state or route may exist, and a hop this near the face needn't have the bulk's barrier. Last, as a test, each buried state with a film atom over 0.6 Å off its clean site was shaken at random, by about 0.08 Å an atom, and relaxed again. One such shake can miss an unstable state.", "known_errors": ["Our check against measurements, mostly quoted ones, had only lone atoms in pure metals, with no halogen and only two on a lattice site. It added the interstitials' zero-point energies. For the deepest H's energy against the enthalpy of solution in the bulk, in 14 cases (H), rev-vdW-DF2 was off by a mean 0.11 eV (24% of their mean size), and by 21% in the changes between them, which met our mark. The first figure is 42% in RPBE, 52% in BEEF-vdW and 23% in r²SCAN+rVV10. For the face's state against the deepest, beside the enthalpy of segregation, in 15 cases (C, S, Si and H), rev-vdW-DF2 was off by a mean 0.29 eV (23% of their mean size), and by 56% in the changes between them, which missed our mark. The first figure is 25% in RPBE, 25% in BEEF-vdW and 30% in r²SCAN+rVV10. Those on a lattice site were off by 0.70 eV (50%) and 0.75 eV (79%), against measurements that we had marked beforehand as weak.", "For the barriers against measured ones, most of which are of diffusion in the bulk and were set beside the inner hop's, in 15 cases (C, H, N and O), rev-vdW-DF2 was off by a mean 0.24 eV (18% of their mean size), and by 34% in the changes between them, which missed our mark. The first figure is 17% in RPBE, 19% in BEEF-vdW and 19% in r²SCAN+rVV10.", "In random samples, the differences between a case's states and tops moved by a mean 0.01 eV (1% of their mean size) and at most 0.10 eV, in 174 cases, with two more k-points each way in rev-vdW-DF2. Lone atoms' formation energies then moved by a mean 0.01 eV (1% of their mean size) and at most 0.14 eV, in 171 cases. The Bader charges' grid wasn't tested.", "Our DFT code, a second code with its own datasets, differed on the energies between states and tops by a mean 0.02 eV (1% of their mean size) and at most 0.14 eV, in 122 cases, and in r²SCAN+rVV10 by a mean 0.02 eV (1% of their mean size) and at most 0.15 eV, in 122 cases. It didn't repeat the formation energies.", "On lattice sites, a larger slab moved those differences in rev-vdW-DF2 by a mean 0.11 eV (13% of their mean size) and at most 0.53 eV, in 18 cases, and the formation energies by a mean 0.09 eV (5% of their mean size) and at most 0.59 eV, in 20 cases.", "Between the atoms, a larger slab moved those differences in rev-vdW-DF2 by a mean 0.08 eV (4% of their mean size) and at most 0.37 eV, in 9 cases, and the formation energies by a mean 0.05 eV (4% of their mean size) and at most 0.20 eV, in 9 cases.", "With three times the starts, on the same potential, 1 of 119 states and 1 of 15 tops were new or over 0.05 eV lower."], "states": {"on the face": {"formation_energy_eV": {"from": "solid Si", "rev-vdW-DF2": 0.04, "RPBE": -0.03, "BEEF-vdW": 0.04, "r²SCAN+rVV10": 0.04, "range": "0.07 eV, of values near zero", "signs": "too near zero to tell"}, "in_rev-vdW-DF2": {"depth_Å": -1.92, "height_over_the_clean_face's_outermost_atoms_Å": 1.37, "nearest_neighbours_Å": {"Cu": [2.49], "Al": [2.58, 2.58, 2.58, 2.58]}, "bader_charge_e": -1.33, "largest_move_of_a_film_atom_Å": 0.18, "strain_energy_of_the_film_without_its_guests_on_the_structures_mesh_eV": 0.25, "wavenumbers_cm-1": "203 205 239", "it_and_its_neighbours_Å": "Si 0.00 0.00 1.37; Cu 0.00 0.00 -1.11; Al 2.14 0.78 0.16; Al -0.78 2.14 0.16; Al 0.78 -2.14 0.16; Al -2.14 -0.78 0.16"}}, "shallow": "No minimum was found that leaves the other atoms on their sites. DFT's starts there ended 2 with one of the film's atoms moved by over 1.5 Å.", "deep": {"formation_energy_eV": {"from": "solid Si", "rev-vdW-DF2": 1.81, "RPBE": 1.72, "BEEF-vdW": 1.74, "r²SCAN+rVV10": 2.15, "range": "0.43 eV, 23% of their mean size", "signs": "agree"}, "energy_over_that_on_the_face_eV": {"rev-vdW-DF2": 1.77, "RPBE": 1.75, "BEEF-vdW": 1.7, "r²SCAN+rVV10": 2.11, "range": "0.41 eV, 22% of their mean size", "signs": "agree"}, "in_rev-vdW-DF2": {"depth_Å": 4.39, "height_over_the_clean_face's_outermost_atoms_Å": -4.55, "nearest_neighbours_Å": {"Al": [2.42, 2.43, 2.43, 2.61, 2.68], "Cu": [2.6, 2.61, 2.62, 2.62]}, "bader_charge_e": -1.64, "largest_move_of_a_film_atom_Å": 0.79, "strain_energy_of_the_film_without_its_guests_on_the_structures_mesh_eV": 1.87, "wavenumbers_cm-1": "200 315 328", "it_and_its_neighbours_Å": "Si 0.00 0.00 -4.55; Al -2.02 -1.35 -4.56; Al 2.02 -1.35 -4.56; Al -0.01 2.43 -4.72; Cu 2.10 0.91 -3.32; Cu -2.10 0.91 -3.32; Al 0.00 0.07 -1.94; Cu 2.10 0.91 -5.82; Cu -2.10 0.91 -5.82; Al 0.00 0.04 -7.23"}}}, "barriers": {"rates": "By transition-state theory for one atom, at kT/h over the highest in free energy of the top and the two states, with no tunnelling or count of equivalent paths. Only that atom vibrates, harmonically and as in rev-vdW-DF2, with modes under 50 cm⁻¹ raised to that. At a top it has the two modes across its own motion.", "°C": [200, 300, 400], "from the face to the deep state": {"route": "PET-MAD's route has 4 saddles, of which DFT tried the highest 4.", "inward": {"barrier_eV": {"rev-vdW-DF2": 1.94, "RPBE": 1.93, "BEEF-vdW": 1.93, "r²SCAN+rVV10": 2.23, "range": "0.30 eV, 15% of their mean size"}, "rev-vdW-DF2_zero_point_change_to_the_top_eV": -0.01, "rev-vdW-DF2_prefactor_at_300_°C_per_s": "3.5e+12", "log10_rate_constant_per_s": {"rev-vdW-DF2": [-8.1, -4.5, -1.9], "RPBE": [-7.9, -4.3, -1.8], "BEEF-vdW": [-7.9, -4.4, -1.8], "r²SCAN+rVV10": [-11.1, -7.0, -4.1], "range": [3.2, 2.7, 2.3]}}, "outward": {"no_single_barrier_or_rate": "In rev-vdW-DF2 on the structures' mesh, the route passes a minimum 0.75 eV under this state, at a depth of 2.4 Å, from which it has to climb 0.95 eV. That minimum would hold the atom, and the top's height wouldn't give the time that this way takes.", "top_over_this_state_eV": {"rev-vdW-DF2": 0.17, "RPBE": 0.18, "BEEF-vdW": 0.23, "r²SCAN+rVV10": 0.12, "range": "0.11 eV, 63% of their mean size"}}, "top_in_rev-vdW-DF2": {"depth_Å": 0.32, "height_over_the_clean_face's_outermost_atoms_Å": -0.54, "nearest_neighbours_Å": {"Cu": [2.37, 2.49], "Al": [2.54, 2.56, 2.57, 2.59, 2.61, 2.64]}, "bader_charge_e": -1.64, "largest_move_of_a_film_atom_Å": 2.35, "strain_energy_of_the_film_without_its_guests_on_the_structures_mesh_eV": 2.75, "wavenumbers_cm-1": "247 300", "it_and_its_neighbours_Å": "Si 0.00 0.00 -0.54; Cu -1.91 1.37 -0.85; Cu 2.24 1.04 -0.89; Al 1.42 -1.05 -2.36; Al -2.27 -1.02 -1.13; Al 0.14 1.78 1.30; Al 0.17 -2.49 0.13; Al 1.42 -0.52 1.59; Al 0.18 1.98 -2.28"}, "minima_on_its_two_sides_in_rev-vdW-DF2": {"outer": {"is": "with one of the film's atoms moved by over 1.5 Å", "depth_Å": 0.21, "eV_against_the_top_on_the_structures_mesh": -0.45}, "inner": {"is": "with one of the film's atoms moved by over 1.5 Å", "depth_Å": 0.93, "eV_against_the_top_on_the_structures_mesh": -0.4}}}}, "doubts": ["Some of these results are doubtful; see the notes after them."], "notes_on_the_results": {"doubts": ["The deep state isn't the lowest that was found. A structure with one of the film's atoms moved by over 1.5 Å lies 0.75 eV lower, in rev-vdW-DF2 on the structures' mesh, and such structures weren't sought for themselves.", "The top before the deep state has a minimum on its inner side that lies 0.20 eV under that side's state, so the barrier from there is that much higher.", "The top before the deep state is mainly a motion of other atoms than the one that goes in, so its prefactors are rough."]}, "run_times": ["rev-vdW-DF2 single points on a crystal at several volumes in VASP, 2 runs (2 to 6 atoms): 395 to 532 s each on 16 vCPUs (AMD EPYC).", "RPBE single points on a crystal at several volumes in VASP, 2 runs (2 to 6 atoms): 23 to 125 s each on 16 vCPUs (AMD EPYC).", "BEEF-vdW single points on a crystal at several volumes in VASP, 2 runs (2 to 6 atoms): 395 to 625 s each on 16 vCPUs (AMD EPYC).", "r²SCAN+rVV10 single points on a crystal at several volumes in VASP, 2 runs (2 to 6 atoms): 367 to 693 s each on 16 vCPUs (AMD EPYC).", "a search with the learned potential PET-MAD, 5 runs (68 to 69 atoms): 22 to 8,013 s each on 16 vCPUs (AMD EPYC, Intel Xeon).", "rev-vdW-DF2 relaxation of a slab in VASP, with the learned potential PET-MAD choosing the steps, 11 runs (68 to 69 atoms): 437 to 2,118 s each on 16 vCPUs (AMD EPYC, Intel Xeon).", "rev-vdW-DF2 single point on a slab in VASP, with Bader's charges by critic2, 4 runs (68 to 69 atoms): 316 to 482 s each on 16 vCPUs (AMD EPYC, Intel Xeon).", "RPBE, BEEF-vdW and r²SCAN+rVV10 single points on a slab in VASP, 4 runs (68 to 69 atoms): 2,066 to 3,994 s each on 16 vCPUs (AMD EPYC).", "rev-vdW-DF2 test for spin in VASP (68 atoms): 2,000 s on 16 vCPUs (AMD EPYC).", "rev-vdW-DF2 test for spin, force constants of a guest, and single point without it in VASP, 3 runs (69 atoms): 1,718 to 4,511 s each on 16 vCPUs (AMD EPYC).", "rev-vdW-DF2 search for a saddle in VASP, with the learned potential PET-MAD choosing the steps, 4 runs (69 atoms): 769 to 1,950 s each on 16 vCPUs (AMD EPYC, Intel Xeon).", "rev-vdW-DF2 band between two minima in VASP, with the learned potential PET-MAD choosing the steps (69 atoms): 5,173 s on 32 vCPUs (AMD EPYC).", "rev-vdW-DF2 relaxations from a saddle's two sides in VASP, with the learned potential PET-MAD choosing the steps (69 atoms): 1,902 s on 16 vCPUs (AMD EPYC)."]}